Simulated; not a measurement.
{"formula": "Al2VS4", "space_group": "C2/m", "property": "effective masses", "method": {"name": "r²SCAN without spin–orbit coupling or phonons, as the bare bands' conductivity masses, averaged over each edge's carriers at 300 K", "program": "The DFT code and BoltzTraP2 26.3.1", "known_error": "We have no test on magnets, whose masses depend strongly on the functional."}, "notes": ["A carrier's mass is the harmonic mean over directions.", "The distance to the next band is the least at one k-point, among the states within 0.1 eV of the edge.", "The masses are averaged over magnetic domains.", "The moments are held in their order, which a real crystal may have lost at 300 K. Another order, even of nearly the same energy, can halve or double a heavy mass.", "The remaining notes are on the crystal's structure and ground state.", "r²SCAN can choose the wrong magnetic order, or give one to a crystal that really has none."], "caution": "The crystal's structure or ground state is in some doubt; see the notes after the results.", "structure": {"cell": {"a": 12.781, "b": 3.494, "c": 6.019, "beta": 116.02}, "sites": [["Al", "4i", 0.2664, 0, 0.2846], ["V", "2a", 0, 0, 0], ["S", "4i", 0.1273, 0, 0.4543], ["S", "4i", 0.3604, 0, 0.0177]], "relaxed_in": "r²SCAN", "starting_structure": "a calculated one from the Alexandria database"}, "values": {"electron_mass_mₑ": 0.92, "electron_masses_by_direction_mₑ": {"at 6° from c": 0.62, "along b": 1.0, "at 6° from the normal to the bc plane": 1.5}, "electron_density_of_states_mass_mₑ": 1.4, "effective_density_of_conduction_states_at_300_K_per_cm3": 4.2e+19, "distance_to_the_next_conduction_band_of_its_spin_eV": 0.11, "hole_mass_mₑ": 1.8, "hole_masses_by_direction_mₑ": {"along b": 1.1, "along a": 1.4, "normal to the ab plane": 18}, "hole_density_of_states_mass_mₑ": 2.7, "effective_density_of_valence_states_at_300_K_per_cm3": 1.1e+20, "distance_to_the_next_valence_band_of_its_spin_eV": 0.12}, "ground_state": {"method": "r²SCAN", "program": "dft", "energy_above_hull_meV_per_atom": 20, "magnetic_order": "antiferromagnetic"}, "notes_on_the_results": {"notes": ["The magnetic cell is twice as large as the crystal's primitive cell. That folds the bands, so the next band can be the same one, brought from another wavevector.", "The remaining notes are on the crystal's structure and ground state.", "Without a U, the gap in r²SCAN of a compound with moments on an open d shell can be several times too narrow."]}, "run_times": {"this_property": ["r²SCAN single point with band energies, 5 runs (14 atoms, 180 k-points, spin-polarised): from 19 s (bands at 282 k-points) to 27 s (bands at 320 k-points) on 16 vCPUs (AMD EPYC), summing to 1.9 min.", "BoltzTraP2, band interpolation and Boltzmann transport (14 atoms, 14 bands, 631 irreducible k-points): 12 s on 4 vCPUs (AMD EPYC).", "Together these used 32 vCPU-minutes."]}}